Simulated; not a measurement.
{"formula": "Mg2HfSnN4", "space_group": "P2/m", "property": "refractive index and optical absorption", "method": {"name": "r²SCAN by independent particles, moved to HSE06's gap, without excitons, local fields, phonons or spin–orbit coupling", "program": "dft", "known_error": "In our tests on 54 crystals with direct gaps over 1.2 eV, it missed the refractive index measured below the gap by 3% on average, while Abbe numbers were about a quarter too high, and absorption near the edge was often only half the measured."}, "notes": ["The onsets share the error of HSE06's gap. In our tests on 150 semiconductors to which it gave 1 to 4 eV, HSE06 missed the measured gap by 0.3 eV on average, and was up to about 1 eV too narrow in ionic ones.", "The remaining notes are on the crystal's structure and ground state.", "The gap in r²SCAN is typically 20 to 30% too narrow, by our tests."], "values": {"refractive_index_at_long_wavelengths": 2.5, "electronic_permittivity": 6.25, "refractive_index_at_589_nm": 2.62, "refractive_index_at_589_nm_by_polarisation": {"at 9° from c": 2.5, "nearly perpendicular to the bc plane": 2.66, "along b": 2.7}, "birefringence_at_long_wavelengths": 0.161, "birefringence_at_589_nm": 0.198, "abbe_number": 15, "onset_of_direct_absorption_at_1_per_μm_eV": 2.94, "onset_above_band_gap_eV": 0.13, "onset_of_direct_absorption_at_10_per_μm_eV": 3.64, "direct_absorption_at_589_nm_per_μm": 0, "efficiency_of_an_ideal_solar_cell_0.5_μm_thick_by_direct_absorption_percent": 5.0}, "structure": {"cell": {"a": 5.483, "b": 3.174, "c": 5.492, "beta": 109.88}, "sites": [["Mg", "1a", 0, 0, 0], ["Mg", "1e", 0.5, 0.5, 0], ["Hf", "1f", 0, 0.5, 0.5], ["Sn", "1g", 0.5, 0, 0.5], ["N", "2m", 0.2412, 0, 0.7411], ["N", "2n", 0.2554, 0.5, 0.2601]], "relaxed_in": "r²SCAN", "starting_structure": "a calculated one from the Alexandria database"}, "ground_state": {"method": "r²SCAN", "program": "dft", "energy_above_hull_meV_per_atom": 82, "magnetic_order": "none"}, "notes_on_the_results": {"notes": ["Every transition is moved up by 0.67 eV, which makes the least direct gap 2.88 eV, as in HSE06. The band gap in HSE06 is 2.81 eV, and without phonons nothing is absorbed between the two.", "The transition across r²SCAN's least direct gap, at Γ, is allowed: its Kane energy 2|p|²/m is 3.49 eV, as a mean over polarisations. That is summed over the 2 transitions within about 0.03 eV of the lowest. Another strong transition lies only 0.12 eV higher, and isn't counted.", "Some polarisation reaches 1 per μm at 2.91 eV, and at 3.04 eV all of them do, a spread of 0.13 eV. The first polarisation lies nearly perpendicular to the bc plane and the last along b, 90° apart.", "Up to 10 eV, the mean ε₂, smoothed by 0.1 eV, has peaks of 6.5 at 6.1 eV and 8.4 at 8.3 eV.", "Sunlight (AM1.5G) offers 3.0 mA/cm² above the band gap of 2.81 eV, of which a film 500 nm thick on a mirror, with no reflection at its front, absorbs 2.2 by direct transitions. With only the radiative loss of a perfect absorber with that gap, a film's efficiency would be 5.0%."]}, "run_times": {"this_property": ["HSE06 single point with band energies (8 atoms, 112 k-points, bands at 6 k-points): 12 s on 16 vCPUs (AMD EPYC).", "r²SCAN single point with independent-particle optics (8 atoms, 200 k-points, 100-point k-mesh for the optics, 67 bands, k·p interpolation between the k-points): 36 s on 4 vCPUs (AMD EPYC).", "r²SCAN single point with independent-particle optics (8 atoms, 200 k-points, 1 k-point for the optics, 17 empty bands): 13 s on 4 vCPUs (AMD EPYC).", "Together these used 6.5 vCPU-minutes."]}}